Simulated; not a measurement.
{"material": "CuAl with Pd on 1 of 10 Cu sites and Bi on 3 of 10 Al sites", "family": "alloyed compounds of solder joints and wire bonds", "design": {"compound": "CuAl", "pad_additive": "Pd", "pad_percent": 10, "solder_additive": "Bi", "solder_percent": 30}, "formula": "Cu9PdAl7Bi3", "started_from": "a measured structure of the plain compound (El-Boragy et al., Journal of the Less-Common Metals 29, 133, 1972; Crystallography Open Database 9017528)", "space_group_of_that_start": "C2/m", "method": "r²SCAN, at 0 K, with the cell and atoms relaxed and without spin–orbit coupling", "check_against_measurements": {"summary": "For plain compounds the change of volume passed its check against diffraction, where differences between two missed by 1.6 percentage points (root mean square, 106 crystals), or 2.1 for those of Fe and Co (19). So did an additive's effect on it in alloys without Fe or Co, missing by 0.8 in 10 series. The heat was compared with calorimetry on 52 crystals, and on 11 additions, whose effects it missed by 3.7 kJ for each mole of atoms, against a bar of 2.5, and the energy above rivals is unchecked.", "properties": {"change of volume": {"bar": "missed, with an error in an additive's effect of 1.01 percentage points in alloys with Fe or Co, the only ones that missed, against a bar of 1 and 1.7 for predicting no change", "least_change_taken_as_resolved": "2.2 percentage points"}, "heat of reaction": {"bar": "missed, with an error in a change of 11 kJ for each mole of atoms, against a bar of 8 and 27 for predicting no change", "least_change_taken_as_resolved": "11.1 kJ/mol of atoms"}}}, "warnings": "The compound is in the lowest of the ordered structures that were tried, which isn't always the one that is known, and it may form only when hot or under pressure. Most measured compounds of Cu, Ni, Fe and Co give out more heat than is calculated, so a positive heat needn't mean that one doesn't form. The rivals are the elements and a list of binary compounds, calculated in the same way, with no solid solutions or ternary compounds. Phonons aren't tested.", "volume_change_on_forming_from_the_solid_elements_percent": -4.82, "heat_of_formation_kJ_per_mole_of_atoms": -6.34, "energy_above_its_rivals_kJ_per_mole_of_atoms": 19.72, "rivals_lowest_mixture_by_shares_of_the_atoms": {"Bi": 0.15, "Cu9Al4": 0.455, "CuAl": 0.27, "Pd2Al3": 0.125}, "largest_move_of_an_atom_on_relaxing_angstrom": 0.46, "largest_strain_of_the_cells_shape_percent": 5.2, "passes_the_test_of_stability": false, "test_of_stability": "On relaxing, no atom moves by over 0.6 Å and the cell's shape strains by at most 12%. The crystal also lies at most 5 kJ for each mole of atoms above its rivals, or, if the compound without additives already lies above its own rivals, at most 5 kJ more than that.", "volume_cubic_angstrom_per_atom": 16.174, "density_g_per_cm3": 7.67, "structure_before_relaxing": {"cell_angstrom": [[6.6659, 0.0, 0.0], [2.7439, 6.0758, 0.0], [2.7664, 1.7857, 7.9322]], "symbols": ["Cu", "Cu", "Cu", "Cu", "Cu", "Al", "Bi", "Al", "Al", "Al", "Pd", "Cu", "Cu", "Cu", "Cu", "Al", "Bi", "Bi", "Al", "Al"], "fractional_positions": [[0.0, 0.0, 0.0], [0.228, 0.554, 0.0545], [0.772, 0.446, 0.4455], [0.76, 0.728, 0.128], [0.24, 0.272, 0.372], [0.5, 0.5, 0.25], [0.543, 0.147, 0.0775], [0.457, 0.853, 0.4225], [0.013, 0.223, 0.191], [0.987, 0.777, 0.309], [0.0, 0.0, 0.5], [0.228, 0.554, 0.5545], [0.772, 0.446, 0.9455], [0.76, 0.728, 0.628], [0.24, 0.272, 0.872], [0.5, 0.5, 0.75], [0.543, 0.147, 0.5775], [0.457, 0.853, 0.9225], [0.013, 0.223, 0.691], [0.987, 0.777, 0.809]]}, "structure_after_relaxing": {"cell_angstrom": [[6.6582, -0.2051, -0.0803], [2.5496, 6.2128, -0.0347], [2.6075, 1.768, 7.6895]], "symbols": ["Cu", "Cu", "Cu", "Cu", "Cu", "Al", "Bi", "Al", "Al", "Al", "Pd", "Cu", "Cu", "Cu", "Cu", "Al", "Bi", "Bi", "Al", "Al"], "fractional_positions": [[-0.00421, 0.00283, -0.00058], [0.18581, 0.572, 0.06463], [0.78397, 0.45783, 0.43455], [0.78745, 0.69135, 0.1301], [0.18896, 0.33997, 0.37121], [0.48493, 0.52172, 0.25382], [0.52483, 0.16105, 0.10059], [0.46751, 0.80882, 0.43658], [-0.01095, 0.24374, 0.19386], [0.9988, 0.76765, 0.31151], [0.04557, -0.00998, 0.49197], [0.21289, 0.56039, 0.56292], [0.80297, 0.42567, 0.93869], [0.79968, 0.67146, 0.62654], [0.20005, 0.32046, 0.87525], [0.50527, 0.48839, 0.74608], [0.55163, 0.15014, 0.55065], [0.46733, 0.82622, 0.91787], [-0.00414, 0.241, 0.6886], [1.01174, 0.75927, 0.80515]]}, "additives_sites": "One ordered arrangement, the lowest that the learned potential PET-MAD found on relaxing candidates. It also gave the starting volume.", "run_times": ["search of arrangements with the learned potential PET-MAD (20 atoms): 82 s on 16 vCPUs (AMD EPYC).", "r²SCAN relaxation of the cell, 2 runs (20 atoms): 1,057 to 1,319 s each on 16 vCPUs (AMD EPYC, Intel Xeon).", "r²SCAN bands in the DFT code (20 atoms): 216 s on 16 vCPUs (Intel Xeon)."]}